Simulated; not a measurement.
{"formula": "Ni8Pt3Ga", "space_group": "Cm", "property": "magnetic ground state among collinear orders", "method": {"name": "r²SCAN", "program": "dft", "known_error": "On metals of V to Ni other than oxides and halides in our tests, it told rightly whether a magnet has a net moment or is an antiferromagnet in 82 of 96, made strong magnets' net moments 14% too large on average, and gave moments to 13 of 22 that have no magnetic order. Its competing phases and elements may have used any of our builds. Put on one zero, their energies agreed within 0.13 meV per atom in nine of ten, but about one magnetic run in fifty ended in another state."}, "notes": ["The moments are spins alone, and a site's is that within a sphere whose radius is about 0.4 of its atom's shortest bond.", "A label such as Ni1 counts that element's sites, in the structure's order.", "The values with spin–orbit coupling rest on a further run, with no atom moved and the spins started along c. All the others leave it out.", "Moments that are too large can reverse the polarisation's sign, as they do in iron.", "In our tests r²SCAN made most magnetic metals' net moments too large, a few by over half. A weak moment can be several times too large, and even a large one may not be real."], "caution": "Some of these results are doubtful; see the notes after them.", "values": {"magnetic_order": "ferromagnetic", "kind_of_order_is_decided_in_this_method": true, "net_moment_μB_per_formula_unit": 6.4, "magnetisation_T": 0.51, "site_moments_μB": {"Ni1": 0.83, "Ni2": 0.77, "Ni3": 0.76, "Ni4": 0.84, "Ni5": 0.68, "Ni6": 0.61, "Ni7": 0.82, "Ni8": 0.91, "Pt1": 0.19, "Pt2": 0.3, "Pt3": 0.27}, "spin_polarisation_at_fermi_level_percent": -61, "with_spin_orbit": {"sizes_of_spin_moments_μB": {"Ni": {"from": 0.61, "to": 0.9}, "Pt": {"from": 0.19, "to": 0.31}}, "net_spin_moment_μB_per_formula_unit": 6.39}, "without_it_on_the_same_k_points": {"sizes_of_spin_moments_μB": {"Ni": {"from": 0.62, "to": 0.91}, "Pt": {"from": 0.19, "to": 0.32}}, "net_spin_moment_μB_per_formula_unit": 6.5}, "list_of_orders": [{"order": "parallel spins", "energy_meV_per_magnetic_atom": 0}, {"order": "no moments", "energy_meV_per_magnetic_atom": 95}]}, "structure": {"cell": {"a": 13.402, "b": 2.669, "c": 8.734, "beta": 110.98}, "sites": [["Ni", "2a", 0, 0, 0], ["Ni", "2a", -0.0001, 0, 0.5134], ["Ni", "2a", 0.1609, 0, 0.4226], ["Ni", "2a", 0.1652, 0, 0.9333], ["Ni", "2a", 0.3392, 0, 0.8539], ["Ni", "2a", 0.4985, 0, 0.764], ["Ni", "2a", 0.6604, 0, 0.1641], ["Ni", "2a", 0.8248, 0, 0.0817], ["Pt", "2a", 0.3258, 0, 0.3467], ["Pt", "2a", 0.4953, 0, 0.2465], ["Pt", "2a", 0.6667, 0, 0.6831], ["Ga", "2a", 0.8367, 0, 0.6069]], "relaxed_in": "r²SCAN", "starting_structure": "a calculated one from the Alexandria database"}, "ground_state": {"method": "r²SCAN", "program": "dft", "energy_above_hull_meV_per_atom": 67}, "notes_on_the_results": {"notes": ["By their coarse meshes of k-points, the list's energies can be several meV off.", "The polarisation is averaged over about 0.1 eV, and is negative since it favours the minority spin.", "This is the lowest state found from 15 collinear starts. The list's distances and energies, per Ni, are from rougher runs with fewer k-points, on the structure relaxed from parallel spins. With the two compared states relaxed and with the full k-points, the best other state lies 87 meV per Ni higher."]}}